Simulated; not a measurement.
{"material": "amorphous SiO₂/largely crystalline HfO₂ with an oxide layer of Li", "family": "dipole layers between amorphous silica and largely crystalline hafnia", "design": {"dopant": "Li", "codopant": null, "share": 50}, "added_cations_1e14_per_cm2": {"Li": 7.26}, "method": "Learned potentials made this structure. NEP89 quenched the two films, and PET-MAD relaxed them, and then, with every mass set to 25 u, melted the middle of the stack at 5000 K, held it at 3200 K for 4.5 ps, cooled it to 1400 K in 9 ps and then to 100 K, and relaxed it. r²SCAN at 500 eV (PAW, Γ point, dipole correction) then relaxed it for up to 12 steps, towards 0.12 eV/Å. Atoms tagged 0 stayed where the potentials put them, and those tagged 2 moved as one body. The undoped stacks' and crystalline oxides' values were calculated beforehand in the DFT code, with the same PAW files. A threshold shift is the vacuum step of a blank, which is the same stack with a layer of HfO₂, less this stack's.", "check_against_measurements": "This method missed its check: for six elements, differences between mean shifts were 0.32 V off, where 0.25 was allowed and predicting no change gives 0.44. That supports a large change's direction, and not its size. The other quantities are unchecked. No measured shift was compared for Li.", "limits": "There is no silicon channel, gate metal or fixed charge, and the layer was put at the interface by hand. The potentials have no explicit long-range electrostatics. PET-MAD's energies favour large dipoles more than r²SCAN's do, so it probably exaggerates differences between layers. The slab's free faces can set its gap. The melt's height is fixed by an assumed volume for each oxide, which the added thickness mostly repeats.", "note": "This is one small glass. Its step scatters from glass to glass by 0.6 to 1.2 V, depending on the layer, so only the mean of many is a prediction. A state's shares are as the DFT code divides it among the atoms, and another division would give other shares.", "zero_of_the_shifts": "The blank only adds HfO₂ to HfO₂, which should shift nothing, yet its vacuum step lies 0.26 ± 0.05 V from that of the stack with no layer, for an unknown cause. So the zero of these shifts is unsure by about that much, and those from the blank were mostly more negative than the measured ones.", "threshold_shift_of_all_cells_V": {"mean": -0.852, "standard_error": 0.079, "cells": 126, "mean_from_the_stack_with_no_layer": -0.586}, "r2SCAN": {"vacuum_step_hafnia_less_silica_eV": -0.426, "slab_gap_eV": 4.031, "highest_filled_state_shares": {"Si": 0.03, "O": 0.94, "Hf": 0.01, "Li": 0.01}, "lowest_empty_state_shares": {"Si": 0.01, "O": 0.47, "Hf": 0.52, "Li": 0.01}, "threshold_shift_V": -0.821, "largest_force_left_eV_per_angstrom": 0.107, "dopants": {"Li": {"effective_coordination_number": 2.89, "oxygen_bond_angstrom": 1.964, "share_of_its_oxygens_on_Si": 0.65, "share_of_its_oxygens_on_Hf": 0.47}}, "Si_O_Si_bridges": 43, "oxygens_on_one_Si": 10, "O_O_bonds": 0}, "structure_from_the_learned_potentials": {"cell_angstrom": [10.5, 10.5, 27.0], "elements": "Si O O O O O O Si O Si O O Si O Si Si O O O O O O O Si O Si Si Si O Si O O Si O Si O O O Si Si O O O O O O Si Si O O O O O O Si Si O O O O O Si Si O O O O Si O Si O Si Hf O O Hf O O Hf Hf Hf O O Hf O O Hf O O O O O O Hf Hf O O Hf O O O O O O O O Hf O O Hf O O Hf Hf O O Hf O O O O O O Hf O Hf O O O Hf O O O Hf Hf Hf Hf O O O O O Hf Hf Li Li O Li Li O Li O Li Li Li O", "tags": "111010101010111010011001010101100011111010010110000111001101001101000001211112221112221121212212111211121112221221221211222121111212212121212222111111111111", "positions_angstrom": [[9.82, 5.756, 12.585], [1.95, 6.56, 11.153], [2.426, 4.687, 13.967], [4.388, 4.452, 5.913], [9.239, 5.545, 16.31], [7.135, 4.186, 5.846], [1.616, 3.036, 9.832], [8.097, 5.47, 6.222], [6.506, 7.36, 12.555], [2.338, 1.19, 5.658], [6.533, 1.559, 9.602], [5.652, 2.505, 7.291], [5.611, 7.548, 9.508], [6.887, 6.521, 9.754], [1.588, 10.355, 10.943], [0.326, 8.301, 8.283], [8.238, 9.201, 11.655], [5.387, 7.601, 7.891], [7.51, 8.94, 6.824], [7.779, 4.009, 9.902], [0.169, 6.247, 13.896], [2.685, 3.723, 7.626], [7.8, 0.941, 7.415], [2.914, 2.358, 10.715], [9.202, 10.196, 5.269], [7.518, 2.513, 10.528], [0.176, 9.542, 5.6], [1.645, 5.965, 14.541], [9.549, 5.746, 5.521], [5.264, 3.399, 12.544], [2.762, 9.198, 11.183], [5.148, 8.707, 5.629], [6.307, 1.23, 8.062], [0.181, 9.492, 7.215], [2.651, 7.739, 10.375], [7.023, 6.514, 15.004], [9.679, 8.498, 9.439], [4.138, 7.174, 10.02], [7.315, 5.183, 8.943], [5.132, 10.328, 5.886], [9.707, 7.044, 11.565], [1.743, 5.409, 5.686], [5.978, 4.854, 8.127], [3.872, 3.409, 11.559], [0.517, 6.892, 7.493], [6.574, 2.86, 11.804], [6.872, 6.058, 13.445], [0.481, 6.482, 5.919], [0.49, 7.967, 5.133], [2.345, 2.781, 5.2], [3.814, 0.568, 5.34], [6.032, 8.846, 10.396], [1.763, 8.217, 9.07], [1.044, 0.424, 9.573], [2.765, 4.144, 6.055], [6.256, 7.944, 6.56], [0.069, 4.607, 11.785], [5.99, 9.936, 12.921], [8.501, 5.274, 7.797], [8.931, 1.849, 10.707], [6.557, 0.323, 5.223], [7.849, 10.387, 6.154], [6.66, 8.871, 11.914], [2.288, 1.21, 11.703], [1.267, 0.123, 5.028], [3.568, 1.829, 9.31], [5.297, 0.058, 7.511], [2.272, 2.344, 8.371], [1.971, 1.234, 7.241], [5.749, 4.013, 6.737], [7.004, 6.656, 5.942], [9.623, 8.592, 11.109], [9.932, 2.202, 21.536], [3.311, 0.128, 14.451], [4.531, 3.828, 18.006], [0.379, 5.624, 17.885], [9.194, 9.178, 16.24], [3.534, 3.95, 21.963], [2.092, 7.449, 20.441], [4.683, 5.698, 21.529], [5.219, 0.483, 14.483], [6.583, 10.031, 15.934], [4.261, 5.835, 16.268], [9.93, 5.701, 21.545], [5.932, 5.7, 19.944], [5.974, 0.448, 21.911], [0.59, 2.178, 17.796], [1.722, 3.991, 18.298], [8.783, 7.452, 21.972], [4.484, 7.476, 18.222], [8.786, 0.458, 21.971], [1.775, 0.444, 18.328], [8.784, 3.949, 21.967], [4.681, 9.196, 21.535], [0.301, 9.162, 17.857], [0.682, 9.194, 19.96], [9.788, 0.428, 18.063], [8.444, 3.768, 16.762], [1.469, 5.866, 16.19], [0.725, 3.952, 21.91], [6.988, 7.434, 17.869], [7.067, 2.258, 16.385], [2.652, 7.264, 14.51], [3.21, 9.198, 20.147], [9.744, 7.384, 17.973], [1.657, 9.177, 16.411], [3.037, 7.472, 16.652], [8.461, 2.202, 20.148], [0.726, 0.451, 21.91], [7.347, 7.451, 20.438], [1.919, 2.072, 16.286], [3.534, 7.449, 21.962], [9.933, 9.2, 21.547], [5.393, 5.64, 17.898], [8.46, 9.203, 20.16], [3.206, 5.699, 20.146], [8.286, 0.522, 16.677], [0.689, 2.2, 19.954], [4.548, 1.638, 16.115], [7.079, 0.399, 18.311], [0.68, 5.704, 19.958], [3.213, 2.198, 20.153], [5.975, 3.956, 21.91], [5.553, 2.132, 17.799], [3.535, 0.447, 21.966], [5.604, 9.242, 17.784], [4.236, 9.093, 16.297], [4.457, 0.374, 18.201], [9.766, 3.842, 18.197], [7.348, 0.452, 20.443], [1.773, 7.356, 18.306], [8.459, 5.702, 20.157], [5.974, 7.446, 21.906], [8.331, 7.358, 16.413], [7.345, 3.952, 20.438], [2.979, 0.346, 16.619], [4.681, 2.199, 21.542], [0.298, 9.574, 11.671], [5.935, 2.206, 19.959], [7.056, 4.232, 18.147], [0.724, 7.451, 21.919], [5.935, 9.195, 19.953], [2.096, 3.949, 20.437], [2.098, 0.448, 20.439], [0.527, 5.767, 10.328], [2.111, 4.955, 12.078], [9.582, 2.157, 16.245], [9.716, 0.705, 9.471], [2.988, 3.935, 16.89], [4.911, 2.348, 13.691], [2.855, 2.411, 14.425], [5.627, 4.922, 13.186], [4.113, 5.561, 14.404], [2.702, 8.984, 13.642], [10.383, 2.968, 10.976], [8.287, 5.376, 13.022]]}, "structure_after_r2SCAN": {"cell_angstrom": [10.5, 10.5, 27.0], "elements": "Si O O O O O O Si O Si O O Si O Si Si O O O O O O O Si O Si Si Si O Si O O Si O Si O O O Si Si O O O O O O Si Si O O O O O O Si Si O O O O O Si Si O O O O Si O Si O Si Hf O O Hf O O Hf Hf Hf O O Hf O O Hf O O O O O O Hf Hf O O Hf O O O O O O O O Hf O O Hf O O Hf Hf O O Hf O O O O O O Hf O Hf O O O Hf O O O Hf Hf Hf Hf O O O O O Hf Hf Li Li O Li Li O Li O Li Li Li O", "tags": "111010101010111010011001010101100011111010010110000111001101001101000001211112221112221121212212111211121112221221221211222121111212212121212222111111111111", "positions_angstrom": [[9.552, 5.528, 12.385], [1.852, 6.334, 10.952], [2.067, 4.23, 13.749], [4.388, 4.452, 5.913], [8.788, 5.056, 16.138], [7.135, 4.186, 5.846], [1.556, 2.864, 9.817], [8.097, 5.47, 6.222], [6.26, 7.274, 12.431], [2.338, 1.19, 5.658], [6.463, 1.504, 9.609], [5.652, 2.505, 7.291], [5.581, 7.478, 9.494], [6.881, 6.476, 9.758], [1.504, 10.124, 10.988], [0.326, 8.301, 8.283], [8.154, 9.026, 11.652], [5.387, 7.601, 7.891], [7.51, 8.94, 6.824], [7.728, 3.909, 9.866], [-0.17, 5.858, 13.771], [2.685, 3.723, 7.626], [7.8, 0.941, 7.415], [2.848, 2.128, 10.685], [9.202, 10.196, 5.269], [7.462, 2.429, 10.535], [0.176, 9.542, 5.6], [1.298, 5.491, 14.381], [9.549, 5.746, 5.521], [5.127, 3.214, 12.466], [2.666, 8.953, 11.237], [5.148, 8.707, 5.629], [6.307, 1.23, 8.062], [0.181, 9.492, 7.215], [2.605, 7.561, 10.308], [6.692, 6.24, 14.804], [9.652, 8.444, 9.421], [4.12, 7.042, 9.998], [7.317, 5.139, 8.95], [5.132, 10.328, 5.886], [9.605, 6.869, 11.434], [1.743, 5.409, 5.686], [5.978, 4.854, 8.127], [3.786, 3.217, 11.458], [0.517, 6.892, 7.493], [6.516, 2.744, 11.814], [6.594, 5.906, 13.233], [0.481, 6.482, 5.919], [0.49, 7.967, 5.133], [2.345, 2.781, 5.2], [3.814, 0.568, 5.34], [5.963, 8.822, 10.316], [1.787, 8.181, 9.024], [0.924, 0.183, 9.635], [2.765, 4.144, 6.055], [6.256, 7.944, 6.56], [-0.173, 4.431, 11.542], [5.91, 9.894, 12.808], [8.501, 5.274, 7.797], [8.85, 1.706, 10.684], [6.557, 0.323, 5.223], [7.849, 10.387, 6.154], [6.549, 8.789, 11.848], [2.24, 0.996, 11.683], [1.267, 0.123, 5.028], [3.526, 1.702, 9.266], [5.297, 0.058, 7.511], [2.272, 2.344, 8.371], [1.971, 1.234, 7.241], [5.749, 4.013, 6.737], [7.004, 6.656, 5.942], [9.54, 8.442, 11.092], [9.45, 1.7, 21.344], [3.122, -0.303, 14.255], [4.051, 3.368, 17.888], [-0.073, 5.117, 17.689], [8.757, 8.711, 16.076], [3.052, 3.449, 21.77], [1.61, 6.948, 20.248], [4.2, 5.197, 21.336], [4.962, 0.286, 14.377], [6.1, 9.596, 15.782], [3.875, 5.357, 16.068], [9.448, 5.199, 21.352], [5.45, 5.198, 19.751], [5.492, -0.053, 21.718], [0.13, 1.675, 17.592], [1.249, 3.487, 18.105], [8.3, 6.951, 21.779], [4.025, 6.962, 18.067], [8.304, -0.044, 21.778], [1.328, -0.062, 18.113], [8.301, 3.448, 21.774], [4.199, 8.695, 21.342], [-0.119, 8.688, 17.653], [0.2, 8.693, 19.767], [9.339, -0.056, 17.895], [7.991, 3.27, 16.549], [1.082, 5.34, 16.011], [0.243, 3.451, 21.716], [6.543, 6.957, 17.721], [6.599, 1.747, 16.127], [2.322, 6.773, 14.341], [2.728, 8.696, 19.954], [9.325, 6.897, 17.81], [1.218, 8.693, 16.186], [2.613, 6.985, 16.504], [7.979, 1.701, 19.954], [0.244, -0.05, 21.717], [6.865, 6.95, 20.245], [1.435, 1.581, 16.067], [3.052, 6.948, 21.769], [9.451, 8.699, 21.354], [4.939, 5.148, 17.72], [7.978, 8.702, 19.967], [2.724, 5.198, 19.953], [7.849, 0.034, 16.511], [0.206, 1.698, 19.761], [4.034, 1.329, 15.957], [6.63, -0.076, 18.131], [0.198, 5.202, 19.765], [2.73, 1.697, 19.96], [5.493, 3.454, 21.717], [5.108, 1.698, 17.615], [3.052, -0.054, 21.773], [5.144, 8.77, 17.613], [3.76, 8.596, 16.183], [4.016, -0.073, 17.974], [9.292, 3.336, 17.991], [6.866, -0.049, 20.25], [1.315, 6.865, 18.114], [7.977, 5.201, 19.964], [5.492, 6.944, 21.713], [7.921, 6.905, 16.3], [6.863, 3.451, 20.245], [2.561, -0.118, 16.395], [4.199, 1.698, 21.349], [0.224, 9.355, 11.746], [5.453, 1.704, 19.766], [6.578, 3.674, 17.931], [0.242, 6.95, 21.726], [5.453, 8.694, 19.76], [1.614, 3.447, 20.244], [1.615, -0.053, 20.246], [0.34, 5.67, 10.186], [1.908, 4.709, 11.851], [9.123, 1.659, 16.055], [9.619, 0.53, 9.458], [2.538, 3.434, 16.748], [4.746, 2.186, 13.618], [2.477, 2.184, 14.329], [5.36, 4.785, 12.99], [3.778, 5.271, 14.202], [2.482, 8.532, 13.497], [10.327, 2.747, 10.9], [7.985, 5.239, 12.723]]}, "run_times": ["melt and quench of 2 cells with the learned potential PET-MAD, 64 runs (156 atoms): 1,979 to 5,468 s each on 4 vCPUs (AMD EPYC, Intel Xeon).", "r²SCAN relaxation, 126 runs (156 atoms): 79 to 797 s each on 16 vCPUs (AMD EPYC, Intel Xeon).", "HSE06 single point, 4 runs (156 atoms): 360 to 636 s each on 16 vCPUs (AMD EPYC, Intel Xeon)."]}